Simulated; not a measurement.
{"material": "amorphous Hf₂Y₂O₇ on Ga₂AsSb", "family": "amorphous insulators on silicon, germanium and other cubic channels", "design": {"channel": "Ga2AsSb", "host": "Y", "guest": "Hf", "share": 0.5, "nitrogen": 0}, "what": "band alignment of amorphous Hf₂Y₂O₇ and Ga₂AsSb(001), as the mean of 10 stacks", "method": "A stack is periodic, with two abrupt interfaces on Ga₂AsSb(001), and has no native oxide, interlayer, hydrogen or fixed charge. Both of the channel's faces end in Ga. The insulator has just enough extra anions to take the electrons of the faces' cut bonds. The channel is an unstrained, ordered cell of eight atoms, and not a random alloy. The insulator was melted and quenched between the faces by the learned potential PET-MAD, with every mass set to 25 u, under restraints that keep the channel whole, its back bonds free of anions, the anions apart and the film unpolarised. Then r²SCAN relaxed it for up to about eight steps at one k-point, with the channel's inner planes held, and lined up the two sides by the potentials at their atoms. The insulator's edges are medians over 6 cells of the glass alone, which PET-MAD quenched and r²SCAN relaxed. They are from PBE0 with 1/ε∞ of exact exchange, in one snapshot of PET-MAD's zero-point and 300 K vibrations. The channel's edges are HSE06's at r²SCAN's lattice, with the valence edge raised as spin–orbit coupling raises r²SCAN's. The code is our DFT code, but for the channel's lattice and spin–orbit shift and the glass's ε∞, which are VASP's. The optical permittivity is from r²SCAN in VASP.", "check_against_measurements": {"summary": "This method failed its check, against internal photoemission from one group on 12 channels and photoemission from seven groups on silicon. Between channels, a change in the insulator's conduction edge over the channel's valence edge was 0.68 eV off (root mean square), where 0.5 was allowed and predicting no change gives 0.70. A change of insulator was 0.69 eV off for electrons, against 0.64, and 0.87 for holes, against 0.92. Without silica, both were about twice as far off as predicting no change. Against internal photoemission, the conduction edges of insulators other than silica lay 0.5 eV too low on silicon, on average, and 0.5 eV too high on germanium. Barriers for holes were 0.7 eV too high on average, and Al₂O₃'s and HfO₂'s on silicon 0.9 to 2.3 eV too high. Nine of the alloy channels weren't compared, SiGe among them. The channel's gap, which the barrier for electrons subtracts, is unchecked, as are the density, the permittivity and the bonds.", "properties": {}}, "caveats": ["The potential feels no long-range field, and it sets where the ions near the interface end up, and so the interface's dipole. Melting eight pairs again in r²SCAN moved their mean barriers by up to 0.7 eV, and the standard errors leave that out.", "A stack has a gap if r²SCAN gives it over 0.3 eV at its one k-point. The others are averaged in, and the mean is unsound if they are the majority.", "By our own rule, a cell is partly crystallised if its cations' strongest Bragg peak is over half a perfect crystal's. Glassy ones have 0.15 to 0.4 of it, and some lie between.", "The hybrid's gaps of these glasses can miss those of real films by about 2 eV either way. Silica's is 9.9 eV against a measured 8.9 (Afanas'ev and Stesmans, 2000)."], "percent_of_stacks_with_a_gap": 100.0, "channel_gap_ev": 0.405, "values": {"electron_barrier_ev": 2.508, "hole_barrier_ev": 3.271, "insulator_gap_ev": 6.184, "density_g_cm3": 7.044, "optical_permittivity": 3.93}, "standard_errors_of_sampling": {"electron_barrier_ev": 0.143, "hole_barrier_ev": 0.109, "insulator_gap_ev": 0.122, "density_g_cm3": 0.071, "optical_permittivity": 0.045}, "standard_deviation_between_stacks_ev": 0.323, "with_the_glass_edges_from": {"r2scan": {"electron_barrier_ev": 1.764, "hole_barrier_ev": 2.286}, "hse06": {"electron_barrier_ev": 2.089, "hole_barrier_ev": 2.993}, "dielectric_dependent_pbe0_at_rest": {"electron_barrier_ev": 2.458, "hole_barrier_ev": 3.408}}, "partly_crystallised_but_counted_with_the_rest": {"stacks": "0 of 10", "cells_of_the_glass": "0 of 6"}, "definitions": "The barrier for holes is the channel's valence edge less the insulator's, and that for electrons is the insulator's conduction edge less the channel's. By our own rule, the glass's valence edge passes over one filled level for every 20 anions, which in oxides usually puts it 0.2 to 0.7 eV under the highest, and with nitrogen can put it further. Its conduction edge passes over up to as many empty levels that are spread over fewer than ten atoms.", "run_times": ["r²SCAN and HSE06 on the channel's crystal in our DFT code (8 atoms): 91 s on 16 vCPUs (AMD EPYC).", "melt, quench and vibrations of the glass with PET-MAD, 6 runs (99 atoms): 831 to 927 s each on 4 vCPUs (Intel Xeon).", "r²SCAN relaxation of the glass in our DFT code, 6 runs (99 atoms): 112 to 301 s each on 16 vCPUs (AMD EPYC, Intel Xeon).", "levels of the glass in our DFT code, once with HSE06 and twice with dielectric-dependent PBE0, 6 runs (99 atoms): 342 to 863 s each on 16 vCPUs (AMD EPYC, Intel Xeon).", "melt and quench of the insulator on the channel with PET-MAD, 10 runs (232 atoms): 831 to 1,155 s each on 16 vCPUs (Intel Xeon).", "r²SCAN relaxation of the stack in our DFT code, 10 runs (232 atoms): 315 to 903 s each on 16 vCPUs (AMD EPYC, Intel Xeon)."]}